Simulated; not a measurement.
{"material": "P-3m1 SrZn₂As₂(0001) on Pnma GeSe(001)", "family": "junctions of semiconductors and insulators", "design": {"substrate": "GeSe", "film": "SrZn2As2", "fit": 1}, "method": "One abrupt interface between two stoichiometric slabs in vacuum, at 0 K, with the film strained to the substrate. Indices are on the axes of each space group's standard setting. Each crystal was relaxed beforehand in r²SCAN+rVV10 in VASP. The learned potential PET-MAD ranked its faces and endings, and with D3 chose the arrangement, and but for magnetic metals and some other magnets set the film's thinning and inner displacements and each slab's far face, which DFT holds as they are. r²SCAN+rVV10 in our DFT code (PAW, 480 eV, dipole correction) relaxed up to 6 Å on each side of the interface, and the same atoms of each slab alone, for up to three pairs of endings. The values are those of the pair with the highest work of separation less the cost of its two cuts, which is the potential's less what the bare slabs gain in DFT. Band edges are those of the unstrained bulk crystals in HSE06, plus any spin–orbit shift from r²SCAN in VASP, lined up by the atoms' potentials in each slab's middle, and followed to the interface along any field there.", "check_against_measurements": {"summary": "The valence offsets were compared with published measurements on 103 pairs, whatever face was measured, and the conduction offsets on 40, many of them derived from measured gaps. They were 0.91 and 0.93 eV off (root mean square). Half of the valence offsets were within 0.38 eV, but 19 missed by over 1 eV, and the worst by 3.9 eV. Sorted afterwards, those with a face that is said to be made neutral by a partly filled plane, or with a warning of a field, did no better than predicting no change, and those with a gap of over 6 eV were about 1.2 eV off. The work and the dipole are unchecked. About a fifth of the library was added after this comparison: most of its magnets, ordered alloys and semimetals, every crystal of over 24 atoms, and those with Pr, Nd or a noble gas.", "properties": {"valence offset": {"bar": "missed, with a mean error in a change of 0.92 eV, against a bar of 0.35 and 1.76 for predicting no change", "least_change_taken_as_resolved": "0.95 eV"}, "conduction offset": {"bar": "missed, with a mean error in a change of 0.70 eV, against a bar of 0.35 and 1.42 for predicting no change", "least_change_taken_as_resolved": "0.95 eV"}}}, "warnings": ["Nothing tests how far the two crystals would react in time, or whether this interface could be grown. Other faces, endings or oxygen contents can give very different values."], "caution": "Some of these results are doubtful; see the notes after them.", "substrate": {"formula": "GeSe", "space_group": "Pnma", "lattice_lengths_A": [10.904, 3.785, 4.571], "face": "(001)", "cells_in_the_ending": 1, "outer_planes_before_relaxing": "Ge, Se₂ at 1.8 Å, Ge at 2.3 Å", "on_the_relaxed_bare_face": "each element's outermost atom lies at a depth of 0.0 Å for Ge and 1.2 Å for Se", "hse06_gap_eV": 1.33, "r2scan_rvv10_gap_without_spin_orbit_coupling_eV": 1.04, "spin_orbit_coupling_included": true, "bare_ionisation_energy_eV": 4.86, "bare_electron_affinity_eV": 3.53}, "film": {"formula": "SrZn2As2", "space_group": "P-3m1", "lattice_lengths_A": [4.202, 4.202, 7.247], "face": "(0001)", "cells_in_the_ending": 1, "outer_planes_before_relaxing": "Zn, As at 0.7 Å, Sr at 2.7 Å", "on_the_relaxed_bare_face": "each element's outermost atom lies at a depth of 0.0 Å for Zn, 0.3 Å for As and 2.4 Å for Sr", "note": "The lattice lengths are the unstrained crystal's, and the bare levels the strained film's.", "hse06_gap_eV": 1.09, "r2scan_rvv10_gap_without_spin_orbit_coupling_eV": 0.73, "spin_orbit_coupling_included": true, "bare_ionisation_energy_eV": 4.78, "bare_electron_affinity_eV": 3.69}, "fit": "5 cells of SrZn₂As₂(0001) on 2 of GeSe(001), with [1-100] along [010], in 82.6 Å² and 180 atoms; the film is strained by +4.0% and +3.8% in the plane and −2.3% along its normal", "values": {"valence_offset_eV": 0.22, "conduction_offset_eV": -0.02, "work_of_separation_J_per_m2": 0.42, "shortest_distance_across_A": 2.36, "interface_dipole_eV": 0.14, "alignment": "between types I and II, as the two conduction edges are nearly level"}, "standard_errors": {}, "definitions": {"valence_offset_eV": "The film's valence edge less the substrate's.", "conduction_offset_eV": "The film's conduction edge less the substrate's.", "work_of_separation_J_per_m2": "The energy to part the interface into two relaxed slabs, with the film still strained.", "shortest_distance_across_A": "The shortest distance between an atom of the substrate and one of the film.", "interface_dipole_eV": "How far joining raises the film's levels against the substrate's, from where a common vacuum level puts them."}, "search": ["the learned potential PET-MAD, with D3's dispersion, relaxed 32 placings, and has a work of separation of 0.44 J/m² for this one", "GeSe ends, before relaxing and in one cell of its face, in Ge, Se₂ at 1.8 Å, Ge at 2.3 Å", "SrZn₂As₂ ends, before relaxing and in one cell of its face, in Zn, As at 0.7 Å, Sr at 2.7 Å"], "other_endings": [], "bonding": "shortest distance across 2.36 Å (Zn–Ge, the film's atom first); contacts within 1.17 times their covalent radii and 0.7 Å of both atoms' shortest: Zn–Ge 2.4 per nm² at 2.36–2.44 Å, As–Ge 1.2 per nm² at 2.43 Å, Zn–Se 1.2 per nm² at 2.59 Å", "structure": {"cell_A": [[-7.571, 0.0, 0.0], [-3.785, -10.904, 0.0], [0.0, 0.0, 64.0]], "symbols": "Ge Se Se Ge Ge Se Se Ge Ge Se Se Ge Ge Se Se Ge Ge Se Se Ge Ge Se Se Ge Ge Se Se Ge Ge Se Se Ge Ge Se Se Ge Ge Se Se Ge Ge Se Se Ge Ge Se Se Ge Ge Se Se Ge Ge Se Se Ge Ge Se Se Ge Ge Se Se Ge Ge Se Se Ge Ge Se Se Ge Ge Se Se Ge Ge Se Se Ge Zn As Sr As Zn Zn As Sr As Zn Zn As Sr As Zn Zn As Sr As Zn Zn As Sr As Zn Zn As Sr As Zn Zn As Sr As Zn Zn As Sr As Zn Zn As Sr As Zn Zn As Sr As Zn Zn As Sr As Zn Zn As Sr As Zn Zn As Sr As Zn Zn As Sr As Zn Zn As Sr As Zn Zn As Sr As Zn Zn As Sr As Zn Zn As Sr As Zn Zn As Sr As Zn Zn As Sr As Zn", "substrate_atoms": 80, "positions_from_the_learned_potential_A": [[-4.73, -10.39, 6.53], [-6.62, -9.37, 7.89], [-4.73, -1.71, 7.81], [-6.63, -6.8, 8.36], [-6.63, -1.33, 9.49], [-4.73, -7.1, 10.03], [-6.62, -3.82, 10.11], [-4.73, -9.61, 10.68], [-4.73, -4.09, 11.8], [-6.62, -9.29, 12.36], [-4.73, -1.61, 12.47], [-6.62, -6.8, 12.95], [-6.62, -1.34, 14.17], [-4.73, -7.06, 14.65], [-6.62, -3.84, 14.75], [-4.73, -9.56, 15.23], [-4.73, -4.11, 16.46], [-6.62, -9.29, 16.94], [-4.73, -1.61, 17.04], [-6.62, -6.8, 17.52], [-6.62, -1.34, 18.74], [-4.73, -7.06, 19.22], [-6.62, -3.84, 19.32], [-4.73, -9.56, 19.8], [-4.73, -4.11, 21.03], [-6.62, -9.29, 21.51], [-4.73, -1.61, 21.61], [-6.62, -6.8, 22.09], [-6.62, -1.34, 23.31], [-4.73, -7.06, 23.79], [-6.58, -3.84, 23.87], [-4.79, -9.56, 24.41], [-4.68, -4.14, 25.53], [-6.66, -9.34, 26.16], [-4.61, -1.63, 26.17], [-6.88, -6.92, 26.94], [-6.51, -1.21, 27.77], [-4.89, -7.27, 28.54], [-6.62, -3.81, 28.15], [-4.73, -4.92, 29.34], [-8.52, -10.39, 6.53], [-10.41, -9.37, 7.89], [-0.95, -1.71, 7.81], [-2.84, -6.8, 8.36], [-2.84, -1.33, 9.49], [-8.52, -7.1, 10.03], [-2.84, -3.82, 10.11], [-8.52, -9.61, 10.68], [-8.52, -4.09, 11.8], [-10.41, -9.29, 12.36], [-0.95, -1.61, 12.47], [-2.84, -6.8, 12.95], [-2.84, -1.34, 14.17], [-8.52, -7.06, 14.65], [-2.84, -3.84, 14.75], [-8.52, -9.56, 15.23], [-8.52, -4.11, 16.46], [-10.41, -9.29, 16.94], [-0.95, -1.61, 17.04], [-2.84, -6.8, 17.52], [-2.84, -1.34, 18.74], [-8.52, -7.06, 19.22], [-2.84, -3.84, 19.32], [-8.52, -9.56, 19.8], [-8.52, -4.11, 21.03], [-10.41, -9.29, 21.51], [-0.95, -1.61, 21.61], [-2.84, -6.8, 22.09], [-2.84, -1.34, 23.31], [-8.52, -7.06, 23.79], [-2.81, -3.85, 23.85], [-8.53, -9.56, 24.43], [-8.46, -4.18, 25.55], [-10.47, -9.39, 26.11], [-0.93, -1.63, 26.2], [-2.85, -6.96, 26.91], [-2.78, -1.58, 27.93], [-8.69, -7.54, 28.62], [-2.63, -4.14, 28.29], [-8.28, -3.4, 29.94], [-7.54, -8.76, 57.47], [-8.8, -6.58, 57.15], [-6.27, -6.58, 55.11], [-7.54, -8.76, 53.18], [-8.8, -6.58, 52.5], [-7.54, -8.76, 50.63], [-8.8, -6.58, 49.95], [-6.28, -6.58, 48.03], [-7.54, -8.76, 46.1], [-8.8, -6.58, 45.43], [-7.54, -8.76, 43.55], [-8.8, -6.58, 42.87], [-6.28, -6.58, 40.95], [-7.54, -8.76, 39.03], [-8.8, -6.58, 38.35], [-7.54, -8.76, 36.47], [-8.8, -6.57, 35.81], [-6.26, -6.66, 33.89], [-7.51, -8.83, 31.9], [-8.82, -6.84, 31.12], [-7.54, -0.04, 57.47], [-5.02, -8.76, 57.15], [-10.06, -8.76, 55.11], [-7.54, -0.04, 53.18], [-5.01, -8.76, 52.5], [-7.54, -0.04, 50.63], [-5.02, -8.76, 49.95], [-10.06, -8.76, 48.03], [-7.54, -0.04, 46.1], [-5.01, -8.76, 45.43], [-7.54, -0.04, 43.55], [-5.02, -8.76, 42.87], [-10.06, -8.76, 40.95], [-7.54, -0.04, 39.03], [-5.01, -8.76, 38.35], [-7.54, -0.04, 36.47], [-5.01, -8.77, 35.82], [-10.03, -8.74, 33.91], [-3.8, -10.74, 31.79], [-5.03, -8.59, 31.39], [-7.54, -4.4, 57.47], [-1.23, -2.22, 57.15], [-6.27, -2.22, 55.11], [-7.54, -4.4, 53.18], [-1.23, -2.22, 52.5], [-7.54, -4.4, 50.63], [-1.23, -2.22, 49.95], [-6.28, -2.22, 48.03], [-7.54, -4.4, 46.1], [-1.23, -2.22, 45.43], [-7.54, -4.4, 43.55], [-1.23, -2.22, 42.87], [-6.28, -2.22, 40.95], [-7.54, -4.4, 39.03], [-1.23, -2.22, 38.35], [-7.54, -4.4, 36.47], [-1.23, -2.22, 35.8], [-6.36, -2.18, 33.79], [-7.52, -4.67, 31.87], [-1.67, -1.41, 30.93], [-3.75, -2.22, 57.47], [-5.02, -0.04, 57.15], [-2.49, -0.04, 55.11], [-3.75, -2.22, 53.18], [-5.01, -0.04, 52.5], [-3.76, -2.22, 50.63], [-5.02, -0.04, 49.95], [-2.49, -0.04, 48.03], [-3.75, -2.22, 46.1], [-5.01, -0.04, 45.43], [-3.76, -2.22, 43.55], [-5.02, -0.04, 42.87], [-2.49, -0.04, 40.95], [-3.75, -2.22, 39.03], [-5.01, -0.04, 38.35], [-3.76, -2.22, 36.47], [-5.03, -0.05, 35.8], [-2.5, -0.02, 33.91], [-3.86, -2.11, 31.88], [-8.87, -10.87, 31.43], [-3.75, -6.58, 57.47], [-5.02, -4.4, 57.15], [-2.49, -4.4, 55.11], [-3.75, -6.58, 53.18], [-5.01, -4.4, 52.5], [-3.76, -6.58, 50.63], [-5.02, -4.4, 49.95], [-2.49, -4.4, 48.03], [-3.75, -6.58, 46.1], [-5.01, -4.4, 45.43], [-3.76, -6.58, 43.55], [-5.02, -4.4, 42.87], [-2.49, -4.4, 40.95], [-3.75, -6.58, 39.03], [-5.01, -4.4, 38.35], [-3.76, -6.58, 36.47], [-5.03, -4.39, 35.78], [-2.47, -4.37, 33.86], [-3.65, -6.59, 32.05], [-4.95, -4.44, 31.64]], "relaxed_positions_A": [[-4.73, -10.39, 6.53], [-6.62, -9.37, 7.89], [-4.73, -1.71, 7.81], [-6.63, -6.8, 8.36], [-6.63, -1.33, 9.49], [-4.73, -7.1, 10.03], [-6.62, -3.82, 10.11], [-4.73, -9.61, 10.68], [-4.73, -4.09, 11.8], [-6.62, -9.29, 12.36], [-4.73, -1.61, 12.47], [-6.62, -6.8, 12.95], [-6.62, -1.34, 14.17], [-4.73, -7.06, 14.65], [-6.62, -3.84, 14.75], [-4.73, -9.56, 15.23], [-4.73, -4.11, 16.46], [-6.62, -9.29, 16.94], [-4.73, -1.61, 17.04], [-6.62, -6.8, 17.52], [-6.62, -1.34, 18.74], [-4.73, -7.06, 19.22], [-6.62, -3.84, 19.32], [-4.73, -9.56, 19.8], [-4.73, -4.11, 21.03], [-6.62, -9.29, 21.51], [-4.73, -1.61, 21.61], [-6.62, -6.8, 22.09], [-6.62, -1.34, 23.31], [-4.73, -7.06, 23.79], [-6.59, -3.84, 23.87], [-4.79, -9.55, 24.42], [-4.69, -4.15, 25.54], [-6.65, -9.32, 26.17], [-4.61, -1.63, 26.17], [-6.86, -6.9, 26.95], [-6.54, -1.25, 27.77], [-4.85, -7.26, 28.53], [-6.64, -3.86, 28.12], [-4.73, -4.92, 29.36], [-8.52, -10.39, 6.53], [-10.41, -9.37, 7.89], [-0.95, -1.71, 7.81], [-2.84, -6.8, 8.36], [-2.84, -1.33, 9.49], [-8.52, -7.1, 10.03], [-2.84, -3.82, 10.11], [-8.52, -9.61, 10.68], [-8.52, -4.09, 11.8], [-10.41, -9.29, 12.36], [-0.95, -1.61, 12.47], [-2.84, -6.8, 12.95], [-2.84, -1.34, 14.17], [-8.52, -7.06, 14.65], [-2.84, -3.84, 14.75], [-8.52, -9.56, 15.23], [-8.52, -4.11, 16.46], [-10.41, -9.29, 16.94], [-0.95, -1.61, 17.04], [-2.84, -6.8, 17.52], [-2.84, -1.34, 18.74], [-8.52, -7.06, 19.22], [-2.84, -3.84, 19.32], [-8.52, -9.56, 19.8], [-8.52, -4.11, 21.03], [-10.41, -9.29, 21.51], [-0.95, -1.61, 21.61], [-2.84, -6.8, 22.09], [-2.84, -1.34, 23.31], [-8.52, -7.06, 23.79], [-2.82, -3.85, 23.85], [-8.52, -9.55, 24.45], [-8.49, -4.19, 25.54], [-10.46, -9.37, 26.13], [-0.94, -1.62, 26.17], [-2.82, -6.94, 26.91], [-2.78, -1.57, 27.95], [-8.66, -7.56, 28.63], [-2.62, -4.13, 28.31], [-8.26, -3.39, 29.92], [-7.54, -8.74, 57.48], [-8.81, -6.56, 57.17], [-6.28, -6.56, 55.12], [-7.54, -8.74, 53.19], [-8.8, -6.56, 52.52], [-7.55, -8.74, 50.64], [-8.81, -6.56, 49.96], [-6.28, -6.56, 48.04], [-7.54, -8.74, 46.12], [-8.8, -6.56, 45.44], [-7.55, -8.74, 43.56], [-8.81, -6.56, 42.89], [-6.28, -6.56, 40.96], [-7.54, -8.74, 39.04], [-8.8, -6.56, 38.36], [-7.55, -8.74, 36.48], [-8.8, -6.55, 35.81], [-6.26, -6.65, 33.91], [-7.51, -8.82, 31.91], [-8.8, -6.83, 31.11], [-7.54, -0.02, 57.48], [-5.02, -8.74, 57.17], [-10.06, -8.74, 55.12], [-7.54, -0.02, 53.19], [-5.02, -8.74, 52.52], [-7.55, -0.02, 50.64], [-5.02, -8.74, 49.96], [-10.07, -8.74, 48.04], [-7.54, -0.02, 46.12], [-5.02, -8.74, 45.44], [-7.55, -0.02, 43.56], [-5.02, -8.74, 42.89], [-10.07, -8.74, 40.96], [-7.54, -0.02, 39.04], [-5.02, -8.74, 38.36], [-7.55, -0.02, 36.48], [-5.01, -8.75, 35.82], [-10.02, -8.73, 33.91], [-3.79, -10.73, 31.81], [-5.01, -8.59, 31.4], [-7.54, -4.38, 57.48], [-1.23, -2.2, 57.17], [-6.28, -2.2, 55.12], [-7.54, -4.38, 53.19], [-1.23, -2.2, 52.52], [-7.55, -4.38, 50.64], [-1.23, -2.2, 49.96], [-6.28, -2.2, 48.04], [-7.54, -4.38, 46.12], [-1.23, -2.2, 45.44], [-7.55, -4.38, 43.56], [-1.23, -2.2, 42.89], [-6.28, -2.2, 40.96], [-7.54, -4.38, 39.04], [-1.23, -2.2, 38.36], [-7.55, -4.38, 36.48], [-1.23, -2.2, 35.8], [-6.35, -2.17, 33.82], [-7.52, -4.64, 31.87], [-1.65, -1.4, 30.94], [-3.76, -2.2, 57.48], [-5.02, -0.02, 57.17], [-2.49, -0.02, 55.12], [-3.76, -2.2, 53.19], [-5.02, -0.02, 52.52], [-3.76, -2.2, 50.64], [-5.02, -0.02, 49.96], [-2.49, -0.02, 48.04], [-3.76, -2.2, 46.12], [-5.02, -0.02, 45.44], [-3.76, -2.2, 43.56], [-5.02, -0.02, 42.89], [-2.49, -0.02, 40.96], [-3.76, -2.2, 39.04], [-5.02, -0.02, 38.36], [-3.76, -2.2, 36.48], [-5.03, -0.04, 35.8], [-2.49, -0.01, 33.92], [-3.85, -2.1, 31.88], [-8.85, -10.87, 31.44], [-3.76, -6.56, 57.48], [-5.02, -4.38, 57.17], [-2.49, -4.38, 55.12], [-3.76, -6.56, 53.19], [-5.02, -4.38, 52.52], [-3.76, -6.56, 50.64], [-5.02, -4.38, 49.96], [-2.49, -4.38, 48.04], [-3.76, -6.56, 46.12], [-5.02, -4.38, 45.44], [-3.76, -6.56, 43.56], [-5.02, -4.38, 42.89], [-2.49, -4.38, 40.96], [-3.76, -6.56, 39.04], [-5.02, -4.38, 38.36], [-3.76, -6.56, 36.48], [-5.03, -4.37, 35.77], [-2.48, -4.36, 33.87], [-3.66, -6.58, 32.05], [-4.96, -4.43, 31.66]], "largest_force_eV_per_A": 0.037}, "notes_on_the_results": {"warnings": ["The calculated cell of GeSe differs in shape from its measured one by over 5%, so the fit and the strains may not be the real crystal's."]}, "run_times": ["structure search with the learned potential PET-MAD and D3 (180 atoms): 309 s on 16 vCPUs (AMD EPYC).", "r²SCAN+rVV10 potentials and edges of a bulk crystal in our DFT code, 2 runs (5 to 8 atoms): 5 to 7 s each on 16 vCPUs (AMD EPYC).", "HSE06 band edges of a bulk crystal in our DFT code, 2 runs (5 to 8 atoms): 7 to 10 s each on 16 vCPUs (AMD EPYC).", "r²SCAN+rVV10 relaxation of a slab in our DFT code, 3 runs (80 to 180 atoms): 53 to 551 s each on 16 vCPUs (AMD EPYC, Intel Xeon).", "r²SCAN+rVV10 single point of a slab in our DFT code, 3 runs (80 to 180 atoms): 101 to 580 s each on 16 vCPUs (AMD EPYC, Intel Xeon)."]}